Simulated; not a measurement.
{"formula": "Na6P4O10·4H2O", "space_group": "P-1", "property": "spin–orbit splittings at the band edges", "method": {"name": "r²SCAN with spin–orbit coupling", "program": "dft", "known_error": "In our tests on 11 semiconductors with no atom heavier than tellurium, r²SCAN's split-off energies were typically 5% under the measured ones (in Carrier and Wei, arXiv:cond-mat/0403409), while its gaps are usually too narrow, and its spin splittings have had only one test against measurement (Sakano et al., arXiv:1205.3005)."}, "notes": ["The bands, and so the gap, were made self-consistent with spin–orbit coupling, with no atom moved.", "The crystal has an inversion, which with time reversal keeps every level twofold, so no band's spins are split.", "Coordinates of k are in the reciprocal axes of the conventional cell.", "The remaining notes are on the crystal's structure and ground state.", "The gap in r²SCAN is typically 20 to 30% too narrow, by our tests."], "values": {"r²SCAN_gap_without_the_coupling_eV": 4.07, "r²SCAN_gap_with_the_coupling_eV": 4.07, "valence_top_at": "near k = (−0.29, 0.25, 0.5)", "conduction_bottom_at": "zone-boundary point k = (0, 0, 0.5)", "valence_spin_splitting_meV": 0, "valence_spin_splitting_coefficient_α_eV_Å": 0, "conduction_spin_splitting_meV": 0, "conduction_spin_splitting_coefficient_α_eV_Å": 0}, "structure": {"cell": {"a": 5.982, "b": 6.149, "c": 11.376, "alpha": 99.1, "beta": 95.97, "gamma": 117.62}, "sites": [["Na", "2i", 0.0766, 0.1739, 0.3802], ["Na", "2i", 0.2727, 0.3062, 0.081], ["Na", "2i", 0.3323, 0.491, 0.6451], ["H", "2i", 0.0921, 0.3694, 0.8535], ["H", "2i", 0.2236, 0.8042, 0.0137], ["H", "2i", 0.2399, 0.8924, 0.8893], ["H", "2i", 0.2533, 0.2314, 0.8254], ["P", "2i", 0.3423, 0.8342, 0.4293], ["P", "2i", 0.4067, 0.9249, 0.2513], ["O", "2i", 0.084, 0.8172, 0.443], ["O", "2i", 0.1822, 0.9039, 0.9661], ["O", "2i", 0.2345, 0.679, 0.1558], ["O", "2i", 0.2687, 0.3961, 0.8581], ["O", "2i", 0.3054, 0.9748, 0.7468], ["O", "2i", 0.3289, 0.1279, 0.2479], ["O", "2i", 0.3707, 0.6054, 0.4428]], "relaxed_in": "r²SCAN", "starting_structure": "a calculated one from the Materials Project"}, "ground_state": {"method": "r²SCAN", "program": "dft", "energy_above_hull_meV_per_atom": 72, "magnetic_order": "none"}, "notes_on_the_results": {"notes": ["Without the coupling, neither edge is a threefold level that lies clear of the other bands, so no split-off energy is given."]}, "run_times": {"this_property": ["r²SCAN+SOC single point with band energies (32 atoms, 32 k-points, with a search for the band edges over many further k-points): 23 s on 16 vCPUs (AMD EPYC)."]}}